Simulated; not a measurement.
{"formula": "YMg2In", "space_group": "P4/mmm", "property": "optical response and colour of a metal", "method": {"name": "r²SCAN", "program": "dft", "known_error": "In our tests on 21 metals, its reflectance near 633 nm missed the measured one by 4 percentage points in the median, but by 19 to 28 in copper, TiN and AuAl₂, and in an earlier test by 38 in VN."}, "notes": ["The spectrum is that of independent particles, without local fields or spin–orbit coupling. The free electrons' damping isn't calculated, but taken as 0.1 eV. The transitions between bands are smeared by 0.1 eV, and their lifetimes, which would smooth peaks and dips, are left out.", "A reflectance is a flat surface's at normal incidence, and the colour is that of its mirror reflection in daylight. They and ε are means over polarisations. The film is free-standing and has that mean ε, and the sunlight is AM1.5G. The sphere is far smaller than the wavelength, and a value for a range is a mean over photon energy. The dip is the lowest clear local minimum from 390 to 750 nm, and its place is only rough.", "The lowest plasmon is taken as the first energy at which ε₁ rises through zero with an ε₂ under 2, or under 5 if that zero is sharp. The strongest peak of energy loss can lie far higher. Over 8 eV ε₁ often grazes zero, so the plasmon can be many eV wide, and another zero could have counted. Its energy hasn't been tested against measurement."], "structure": {"cell": {"a": 4.516, "c": 4.773}, "sites": [["Y", "1a", 0, 0, 0], ["Mg", "2e", 0, 0.5, 0.5], ["In", "1c", 0.5, 0.5, 0]], "relaxed_in": "r²SCAN", "starting_structure": "a calculated one from the Alexandria database"}, "values": {"unscreened_plasma_energy_of_free_electrons_eV": 4.9, "least_unscreened_plasma_energy_over_polarisations_eV": 4.46, "polarisation_of_plasmon_and_onset": "across c", "lowest_plasmon_eV": 11.99, "interband_onset_eV": null, "reflectance_percent": {"450 nm": 56, "550 nm": 54, "633 nm": 52, "650 nm": 53}, "permittivity_at_633_nm": {"ε1": 1.8, "ε2": 15}, "dip_in_reflectance": {"wavelength_nm": 610, "reflectance_percent": 52}, "interband_ε2": {"0.5 eV": 44, "0.75 eV": 26, "1 eV": 20, "1.25 eV": 17, "1.5 eV": 15, "2 eV": 15, "3 eV": 10, "5 eV": 6.6}, "colour_CIELAB": {"L*": 78, "a*": -1, "b*": -2, "C*": 2}, "sunlight_absorbed_by_an_opaque_piece_percent": 40, "daylight_through_a_10_nm_film_percent": 26, "width_of_hyperbolic_range_eV": 0.0, "absorption_of_a_small_sphere_in_water_um2_per_um3": {"400 to 700 nm": 19, "700 to 1350 nm": 6.9}, "mean_interband_ε2_from_800_to_2500_nm": 23}, "ground_state": {"method": "r²SCAN", "program": "dft", "energy_above_hull_meV_per_atom": 44, "magnetic_order": "none"}, "notes_on_the_results": {"notes": ["The free electrons' plasma energy is 4.90 eV (5.1 across c and 4.5 along c). The plasmon is given for light polarised across c, where the crystal conducts best. With the transitions between bands, the lowest plasmon lies at 11.99 eV, where that polarisation's ε₁ rises through zero and ε₂, with the free electrons' part, is 0.13.", "Up to 8 eV, the mean ε₂ of the transitions between bands has a local peak of 18 at 2.4 eV. For light polarised across c, the ε₂ of the transitions between bands is already over 1 at 0.3 eV, the lowest energy that is looked at, so no onset is given. A clear window, in which it stays under 1 just above the plasmon, is looked for only where the plasmon lies under 5 eV.", "At 633 nm, by axis, ε is −4.2 + 13i across c and 14 + 19i along c. Depending on the polarisation, it reflects 54% across c and 48% along c, a contrast of 6 points.", "The absorption of a small sphere of it in water has no strong, clear peak between 0.5 and 5 eV, but rises to 79 μm² per μm³ by 5 eV. The sphere's plasmon needs ε₁ near −3.5 and a small ε₂.", "From 1.22 eV to 2.47 eV, ε₁ is negative for one polarisation and positive for another. But to count as hyperbolic it has to be larger in size than ε₂ in both, and no such range is 0.05 eV wide. Within that stretch it comes nearest at 1.59 eV, where ε is −9.4 + 16i across c and 6.9 + 12i along c.", "The remaining notes are on the crystal's structure and ground state.", "The crystal's relaxation began in space group Pmmm with 4 atoms in the primitive cell, and ended within 0.03 Å of the higher symmetry of space group P4/mmm."]}, "run_times": {"this_property": ["r²SCAN single point with independent-particle optics (4 atoms, 588 k-points, 294-point k-mesh for the optics, 57 bands, k·p interpolation between the k-points): 29 s on 4 vCPUs (AMD EPYC)."]}}